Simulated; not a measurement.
{"formula": "TiMn3Co4", "space_group": "Im-3m", "property": "electric field gradients and quadrupole couplings", "method": {"name": "r²SCAN", "program": "dft", "known_error": "In our tests on 74 crystals, none a known magnet or with a U, 83 quadrupole couplings lay typically 10% from the measured ones, but small ones can be far off, and in four salts with nearly degenerate d orbitals Fe's Mössbauer splittings were mostly 1.6 to 3 times too large."}, "notes": ["The gradients are for atoms at rest. Vzz is the tensor's principal value of largest size. A coupling is the size of eQVzz/h, for the isotope's tabulated quadrupole moment Q (Stone, IAEA, INDC(NDS)-0833, 2021).", "The gradients are those of the magnetic state, whose order, uneven filling of the orbitals or slight distortion can give a site a gradient or an asymmetry that the structure's symmetry forbids. Where it makes a site's atoms differ, the largest is given. An NQR line leaves out the hyperfine field of that order, which would split it.", "The remaining notes are on the crystal's structure and ground state.", "r²SCAN puts the magnetic metals Cr, Fe and Co too low in energy beside many of their compounds, so one that has been made can seem unstable, most of all where that element is among its competing phases.", "r²SCAN can give a metal moments that are too large, or that the real one lacks, and can choose the wrong order.", "r²SCAN's large moments on Mn made several metals' volumes over 5% too large in our tests."], "caution": "Some of these results are doubtful; see the notes after them.", "structure": {"cell": {"a": 5.766}, "sites": [["Ti", "2a", 0, 0, 0], ["Mn", "6b", 0, 0.5, 0.5], ["Co", "8c", 0.25, 0.25, 0.25]], "relaxed_in": "r²SCAN", "starting_structure": "a calculated one from the Alexandria database"}, "values": {"sites": {"Ti": {"Vzz_1e21_V_per_m2": 0.0}, "Mn": {"Vzz_1e21_V_per_m2": 0.96, "asymmetry": 0.0, "isotope": "55Mn", "quadrupole_coupling_size_MHz": 7.68, "highest_NQR_line_MHz": 2.3}, "Co": {"Vzz_1e21_V_per_m2": 3.47, "asymmetry": 0.0, "Vzz_axis": "along ⟨111⟩ (towards a neighbouring Ti)", "isotope": "59Co", "quadrupole_coupling_size_MHz": 35.2, "highest_NQR_line_MHz": 7.54}}}, "ground_state": {"method": "r²SCAN", "program": "dft", "energy_above_hull_meV_per_atom": 6, "magnetic_order": "ferrimagnetic"}, "notes_on_the_results": {"notes": ["Among the atoms of Co, Vzz lies along 4 different directions.", "By Löwdin's projections, Co's d orbitals hold 7.87 electrons, and dxy + dx²−y² − (dxz + dyz)/2 − dz² is +0.03, with z along the axis of Vzz. These counts move charge from anions to cations, so they compare only between sites with like neighbours, and to about 0.03 electron. A positive imbalance makes Vzz more positive, but uneven p orbitals, which aren't counted, often outweigh it.", "At Mn, a coarser mesh of k-points may change the gradient by up to a quarter, or by 0.04 × 10²¹ V/m² where it is small."]}, "run_times": {"this_property": ["r²SCAN single point with electric field gradients (8 atoms, 17×17×17 k-mesh, spin-polarised): 31 s on 16 vCPUs (AMD EPYC).", "r²SCAN single point with electric field gradients (8 atoms, 13×13×13 k-mesh, spin-polarised): 57 s on 4 vCPUs (AMD EPYC).", "r²SCAN single point (8 atoms, 10×10×10 k-mesh, spin-polarised): 42 s on 4 vCPUs (AMD EPYC).", "Together these used 15 vCPU-minutes."]}}